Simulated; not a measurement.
{"material": "amorphous Al₇₁La₁₅Ba₁₄ oxynitride with 32% N", "nominal_atomic_percent": {"Al": 31.8, "Ba": 6.27, "La": 6.72, "N": 17.67, "O": 37.54}, "how_its_cells_were_made": "The learned potential PET-MAD-S 1.6 cooled 6 melts of about 101 atoms (starting temperature 3300 to 3900 K) at 72 to 85 K/ps, with its pressure corrected to DFT's, to 45% of their starting temperature, and then to 300 K in a few ps. VASP, in r²SCAN+rVV10 without spin, then relaxed each glass's atoms and volume at 0 K. Springs kept the hot anions from pairing. So fast a quench leaves more disorder than a real glass has, and the composition may really crystallise or unmix.", "cell": "Number 5 of 6. One cell's values scatter about the glass's.", "atoms_in_the_cell": {"Al": 33, "Ba": 6, "La": 7, "N": 18, "O": 39}, "structure": {"method": "A learned potential's quench, last relaxed in r²SCAN+rVV10 by our DFT code.", "cubic_cell_side_angstrom": 11.285, "positions_angstrom": {"Al": [[4.82, 2.68, 10.56], [9.6, 9.35, 9.88], [2.91, 10.08, 1.45], [11.11, 3.7, 5.17], [2.82, 3.45, 4.38], [8.71, 6.48, 8.97], [4.22, 10.28, 7.47], [8.51, 0.4, 10.87], [8.33, 4.81, 0.81], [4.36, 7.84, 5.67], [7.71, 3.56, 9.62], [1.68, 8.94, 5.92], [0.07, 9.53, 3.01], [9.82, 7.7, 1.07], [6.84, 3.74, 3.77], [4.52, 1.36, 2.99], [5.25, 0.15, 0.84], [4.79, 5.42, 5.19], [0.35, 11.05, 11.26], [7.27, 7.04, 6.44], [10.61, 5.18, 11.18], [0.98, 10.93, 8.21], [8.56, 4.22, 6.7], [6.85, 7.32, 11.28], [4.94, 9.12, 2.72], [7.54, 9.69, 1.13], [3.14, 0.49, 9.94], [4.84, 9.37, 10.2], [7.16, 9.04, 8.65], [3.87, 7.27, 0.46], [6.5, 7.24, 3.68], [6.82, 2.01, 1.8], [2.22, 4.82, 10.57]], "Ba": [[10.72, 2.46, 9.2], [0.64, 2.41, 1.83], [7.03, 10.84, 4.61], [9.98, 8.32, 6.2], [1.31, 7.82, 9.52], [5.07, 5.72, 8.86]], "La": [[10.54, 0.81, 5.54], [6.92, 0.84, 8.06], [9.32, 5.6, 3.6], [1.86, 5.43, 6.62], [4.71, 4.46, 1.68], [3.3, 1.96, 7.01], [1.77, 6.77, 2.91]], "N": [[9.17, 9.24, 0.43], [3.52, 8.32, 1.89], [7.19, 7.34, 9.51], [8.56, 5.97, 7.21], [5.48, 6.63, 6.42], [5.52, 9.85, 8.61], [5.04, 1.98, 1.04], [1.05, 10.27, 1.52], [7.4, 3.76, 1.93], [5.86, 5.47, 3.66], [7.2, 0.23, 1.03], [3.92, 3.96, 5.78], [6.12, 2.04, 3.59], [8.96, 4.87, 10.24], [8.26, 10.48, 9.36], [3.88, 10.63, 11.15], [4.32, 1.67, 9.15], [4.49, 10.86, 2.5]], "O": [[10.22, 10.43, 4.0], [3.54, 3.81, 10.94], [1.53, 0.9, 10.53], [10.99, 6.85, 0.07], [2.26, 5.38, 8.9], [10.22, 3.52, 6.67], [7.6, 3.32, 7.88], [3.88, 7.92, 10.13], [10.57, 2.63, 3.94], [2.73, 10.7, 8.47], [0.02, 10.19, 9.62], [1.28, 8.84, 4.22], [0.65, 4.12, 10.84], [6.18, 9.02, 0.12], [5.28, 8.47, 4.33], [3.26, 6.64, 4.96], [7.92, 7.24, 4.69], [3.41, 9.14, 6.35], [6.77, 8.7, 2.5], [10.03, 4.69, 1.49], [9.91, 7.86, 8.97], [0.02, 5.43, 4.72], [10.63, 7.81, 2.65], [4.85, 0.31, 6.48], [8.2, 6.64, 1.13], [1.46, 3.21, 5.52], [6.15, 3.84, 10.33], [10.19, 0.78, 0.09], [3.0, 1.92, 3.57], [0.62, 10.12, 6.69], [7.55, 8.73, 6.94], [8.49, 0.57, 6.35], [5.43, 6.4, 0.53], [8.07, 4.11, 4.98], [1.2, 7.54, 6.86], [0.87, 1.27, 7.59], [2.6, 4.56, 3.03], [2.55, 6.09, 0.5], [8.12, 1.91, 10.04]]}}, "density": {"method": "The volume that VASP's r²SCAN+rVV10 gave after the learned potential's quench.", "known_error": "It was 4% from the measured density (root mean square) in 45 oxide glasses and dense films.", "g_per_cm3": 4.12}, "thermal_conductivity": {"method": "Calculated by the harmonic theory of Allen and Feldman, in r²SCAN+rVV10 without spin, by our plane-wave PAW DFT code. That relaxed the cell's atoms again at its volume, to 0.003 eV/Å, and found its force constants by perturbation theory, at 500 eV and Γ. They were interpolated to 4×4×4 wavevectors, with the long-ranged forces of the Born charges. A mode's diffusivity sums its couplings to the others by the heat flux, and we gave that sum's delta function a Gaussian's standard deviation of 1.2 meV, which is four spacings of the lower half of the modes. The modes have Bose–Einstein statistics, and the structure is frozen at every temperature. Anharmonicity, the long free paths of sound waves, any electrons' heat and a film's interfaces are left out.", "known_error": "It usually reads low, and it failed its check on films. For about 55 bulk oxide glasses at room temperature, it gave a median 0.8 of the measured value, and 0.65 to 1.1 for eight in ten. About a quarter of those were measured as diffusivities, which we multiplied by our own heat capacities. For 19 oxide and nitride films the median was 0.8 too, but that range was 0.5 to 1.6, and it predicted the changes between one laboratory's films no better than assuming none. In–Zn and In–Ga–Zn oxides read 0.45 to 0.75, and no oxide of Hf or Zr could be checked. Other temperatures are nearly unchecked, and the cold values can be much lower still, as Si₃N₄'s was at 100 K.", "at_300_k_w_per_m_k": 0.806, "along_x_y_and_z_at_300_k_w_per_m_k": [0.826, 0.774, 0.818], "by_temperature_w_per_m_k": {"100 K": 0.342, "150 K": 0.515, "200 K": 0.645, "250 K": 0.738, "300 K": 0.806, "400 K": 0.892, "500 K": 0.942, "600 K": 0.972}}, "dielectric_response": {"method": "Perturbation theory in r²SCAN+rVV10 by our DFT code, on a shifted 2×2×2 mesh, with the ions' part from the harmonic modes at Γ. One soft mode can dominate that part in a cell.", "known_error": "These weren't themselves checked against measurements. In 356 oxide cells both constants were a median 2% above those of a method in VASP, whose static constant erred by about 25% against measured oxides. That one was 1.6 to 1.8 times too high for five of nine films with much La or Zr, and only 0.4 to 0.6 of the four highest measured constants, those of Nb₂O₅, SrTa₂O₆, LaLuO₃ and a bismuth borate.", "electronic_dielectric_constant": 3.61, "static_dielectric_constant": 12.1, "mean_born_charges_e": {"Al": 2.52, "Ba": 2.72, "La": 3.94, "N": -2.4, "O": -2.15}}, "run_times": ["r²SCAN+rVV10 relaxation, perturbation theory with a field and Allen–Feldman sums in our DFT code (103 atoms): 494 s on 16 vCPUs (AMD EPYC)."]}